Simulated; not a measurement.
{"formula": "Ge", "crystal": "Ge", "space_group": "Fd-3m", "property": "how much a point defect lowers the lattice thermal conductivity", "of": {"defect": "F on Ge's site", "site": "8a (0.125, 0.125, 0.125)", "charge": -3, "unpaired_electrons": 0, "masses_amu": {"F": 19.0, "Ge": 72.6}, "1e20_per_cm3_as_percent_of_the_atoms": 0.23}, "method": {"programs": "VASP 6.6.1, with our own scripts for the relaxations and force constants", "steps": ["The defect's spin and starting structure were taken from a separate search of ours in VASP, among several structures. By that search's energies in r²SCAN, set against HSE06's band edges, this is its stable charge for Fermi levels from 0.6 to 0.76 eV above the valence-band top, in a gap of 0.76 eV.", "The aim was to relax it in r²SCAN in supercells of 64 and 216 sites, and in HSE06 and PBEsol in 64, in a uniform background charge, and to take its force constants from moving the nearby atoms by ±0.02 Å, for its scattering of phonons. The runs have a cutoff of 420 eV and one k-point, away from Γ, but for r²SCAN's relaxation in the small supercell, which has 4 symmetric ones."], "sites_in_the_supercells": {"small": 64, "large": 216}}, "no_result": "Its force constants in r²SCAN, in the small supercell, leave one distortion unstable, but relaxing along that gained under 1 meV. So either its well is too flat for these force constants to resolve, or the single k-point has softened it, and no harmonic scattering rates can be given.", "structure": {"host": {"cell_in_Å": {"r²SCAN": {"a": 5.68}, "HSE06": {"a": 5.675}, "PBEsol": {"a": 5.701}}, "sites_in_r²SCAN": [["Ge", "8a", 0.125, 0.125, 0.125]], "origin_choice": 2, "starting_structure": "a measured one from the Crystallography Open Database"}}, "notes": ["VASP prints its BRMIX warning once in a charged cell's first, rough run, since that starts from neutral atoms' density. That one is harmless."], "run_times": ["r²SCAN relaxation in VASP, 2 runs (64 atoms): 435 to 676 s each on 32 vCPUs (AMD EPYC).", "r²SCAN relaxation in VASP, 2 runs (64 atoms): 93 to 103 s each on 16 vCPUs (AMD EPYC).", "r²SCAN force constants in VASP, 2 runs (64 atoms): 1,630 to 2,320 s each on 16 vCPUs (AMD EPYC).", "the change in the force constants, and the supercell's stability: 1 s on 4 vCPUs (AMD EPYC)."]}